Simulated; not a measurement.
{"formula": "BaC2", "space_group": "I4/mmm", "property": "relaxed structure and ground state", "method": {"name": "r²SCAN", "program": "dft", "in_general": "The crystal is relaxed with density functional theory in a plane-wave PAW code, using r²SCAN, a meta-GGA functional, with spin. DFT starts from a learned potential's guess (PET-MAD or PET-OMat) where that lies near the starting structure, and from the starting structure too where the guess goes far. A few collinear magnetic orders are tried wherever a moment survives, and the relaxation keeps the starting symmetry unless such an order lowers it. All this is at 0 K, for perfectly ordered crystals, without zero-point energy, spin–orbit coupling, a Hubbard U or long-range dispersion forces."}, "structure": {"cell": {"a": 4.378, "c": 7.243}, "sites": [["Ba", "2a", 0, 0, 0], ["C", "4e", 0, 0, 0.4134]], "relaxed_in": "r²SCAN", "starting_structure": "a calculated one from the Materials Project", "before_relaxation": {"space_group": "I4/mmm", "cell": {"a": 4.407, "c": 7.269}, "sites": [["Ba", "2a", 0, 0, 0], ["C", "4e", 0, 0, 0.413]]}}, "values": {"volume_Å3_per_atom": 23.14, "density_g_per_cm3": 3.86, "formation_energy_eV_per_atom": -0.087, "cohesive_energy_eV_per_atom": 5.84, "band_gap_eV": 1.94, "least_direct_gap_eV": 2.62, "magnetic_order": "none"}, "notes_on_the_results": {"notes": ["Relaxed BaC₂: space group I4/mmm, 3 atoms in the primitive cell, 23.14 Å³ per atom, 3.86 g/cm³", "Neighbours: Ba has 10 C (2 at 2.99 and 8 at 3.16 Å). C has 1 C at 1.25 Å and 5 Ba (1 at 2.99 and 4 at 3.16 Å).", "Formation energy: −0.087 eV per atom, from bcc Ba (space group Im-3m) and graphite (space group P6_3/mmc).", "Magnetism: no moments survive from a start with parallel spins.", "Band gap (r²SCAN): 1.94 eV, indirect, from a point near k = (0.3, 0.03, 0.58) to the zone-boundary point k = (0.5, 0.5, 0). The least direct gap is 2.62 eV, at the zone-boundary point k = (0.5, 0.5, 0). Here k is in the reciprocal axes of the conventional cell."]}, "run_times": {"this_calculation": ["r²SCAN single point, 2 runs (3 atoms): 4 s (128 k-points, spin-polarised) and 7 s (600 k-points) on 4 vCPUs.", "r²SCAN relaxation (3 atoms, 128 k-points, 4 steps): 5 s on 4 vCPUs (Intel Xeon Platinum 8488C).", "r²SCAN single point with band energies, 2 runs (3 atoms, 128 k-points): 5 s (bands at 90 k-points) and 10 s (bands at 37 k-points) on 4 vCPUs (Intel Xeon).", "Together these used 2.1 vCPU-minutes."]}}